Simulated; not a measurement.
{"kind": "a ferroelectric domain wall in a random alloy", "material": "Al₀.₆₆₇Zn₀.₁₆₇Ti₀.₁₆₇N", "phase": "wurtzite (P6₃mc), whose non-polar parent has flat hexagonal layers. That phase is assumed, and needn't be the stable one, nor switch in practice", "condition": "on its own relaxed lattice", "wall": "180° wall on (10-10), the zigzag inversion boundary IDB*", "method": "Plane-wave PAW DFT at 0 K, with no applied field and no zero-point energy, in the DFT code, whose builds are named with the runs below. The main method is r²SCAN+rVV10, on whose forces the structures were relaxed. The periodic cell has 216 sites and two walls, and is 25 Å long. It holds one random arrangement (number 1), with the guests spread evenly over the planes, and its lattice is the single domain's, relaxed in the host's shape. The wall's energy is the mean of four walls, from two cells in which the domains have changed places, so that the alloy's local preference for either domain cancels. One wall was then put at four places, 2.7 Å apart, which climbing elastic bands join, with the wall held flat, so that all the rows of atoms in one plane reverse together. A wall that moves row by row meets lower barriers. The learned potential PET-MAD proposed starts and steps. It relaxed 6 shaken copies of each single domain, 11 of each place of the wall and several starting paths for each band, and DFT tried the lowest. A copy of a single domain in which a row had reversed wasn't counted, though in a rich alloy one can be lower. The values in r²SCAN, PBEsol, LDA and HSE06 are single points on the main method's structures, stretched as each one's lattice of the pure host is, which tend to agree better than separate relaxations would. In a rich alloy the pure host's stretch leaves the other methods under stress. The DFT code's energies are on a shifted 2×2×1 k-mesh, at a cutoff of 540 eV (510 in HSE06). Its search for lower electronic states was on for each of those points, which were closed shells, without spin.", "numerical_checks": "One arrangement in a small cell is only a sample. Along one series of AlScN the wall's energy strayed from a smooth trend by up to about 20%. Barriers hold only for the cell that is named, since in AlN eight lone defects' effects on one changed by 100% of their mean size, on average, in a cell of twice the area.", "series": ["The 180° wall on (10-10), the zigzag inversion boundary IDB*, in AlN alloyed with Zn and Ti in the ratio 1:1, in arrangement 1, changing the share of its Al that is replaced", "The 180° wall on (10-10), the zigzag inversion boundary IDB*, in AlN with about 33% of its Al replaced, in arrangement 1, changing the guests"], "lab_check": "No measured barrier or binding energy was found, nor any directly measured wall energy, so those are unchecked. The main method met five of six marks on walls' structure and gap, which were set beforehand. At GaN's (10-10) wall one domain's Ga layers lie 7.5 pm along c from the other's N layers, against a measured 8 ± 1 (7% less), and the wall expands by 4.7 pm, against 0 ± 4, which is the miss (1.7% of the planes' spacing; Labat et al., doi:10.1021/acsnano.5b03857). That plane is lower than (11-20), as is seen. The gap there is unchanged within 0.4%, where luminescence suggests a fall of 0.55% (arXiv:1607.04036). That met its mark only barely, so small changes of a gap shouldn't be trusted. In GaN with 31% Sc, the steps between facing columns are 2% larger for the metals, and 15% smaller for N, than those imaged in a film that its authors modelled at that share (arXiv:2312.08645).", "wall_energy_mJ_per_m2": {"r²SCAN+rVV10": 206, "r²SCAN": 196, "PBEsol": 195, "LDA": 206, "HSE06": 191}, "mean_barrier_of_the_three_steps_in_both_directions_mJ_per_m2": {"r²SCAN+rVV10": 382, "r²SCAN": 382, "PBEsol": 345, "LDA": 359, "HSE06": 383}, "agreement": "The methods agree on the sign of the wall's energy, and span 7% of the largest value. The methods agree on the sign of the mean barrier to one step of the wall, and span 10% of the largest value.", "frame": "The wall lies in the xy plane, with the domain A above it and B below, and a step moves it upwards, so that B grows. From the non-polar parent, A's cations are shifted against its anions towards +x, and B's towards −x, and at a 90° wall both towards +z as well. A row is a line of atoms along x.", "steps": [{"band": 1, "cations_in_the_rows_that_reverse": {"Al": 8, "Zn": 2, "Ti": 2}, "barrier_upwards_and_downwards_eV": {"r²SCAN+rVV10": [2.365, 2.506], "r²SCAN": [2.372, 2.514], "PBEsol": [2.176, 2.302], "LDA": [2.214, 2.339], "HSE06": [2.387, 2.541]}}, {"band": 2, "cations_in_the_rows_that_reverse": {"Al": 8, "Zn": 2, "Ti": 2}, "barrier_upwards_and_downwards_eV": {"r²SCAN+rVV10": [2.367, 2.245], "r²SCAN": [2.379, 2.26], "PBEsol": [2.198, 2.072], "LDA": [2.248, 2.12], "HSE06": [2.387, 2.269]}}, {"band": 3, "cations_in_the_rows_that_reverse": {"Al": 8, "Zn": 2, "Ti": 2}, "barrier_upwards_and_downwards_eV": {"r²SCAN+rVV10": [2.175, 1.953], "r²SCAN": [2.178, 1.943], "PBEsol": [1.92, 1.704], "LDA": [1.968, 1.761], "HSE06": [2.168, 1.895]}}], "in_r²SCAN+rVV10": {"lattice_Å": {"a": 3.167, "c": 5.009}, "shift_between_the_domains_as_a_share_of_the_pure_host's": 0.971, "wall's_area_in_the_cell_Å2": 95.2, "pure_host's_wall_energy_mJ_per_m2": 257, "bonds_and_charges": {"about": "An ion's neighbours are the counter-ions within 1.27 times the mean of its three shortest bonds.", "in_a_single_domain": {"Al": {"ions_by_number_of_neighbours": {"4": 72}, "shortest_mean_longest_bond_Å": [1.81, 1.895, 2.0], "least_and_most_Bader_charge": [2.49, 2.5]}, "N": {"least_and_most_Bader_charge": [-2.5, -1.56]}, "Zn": {"ions_by_number_of_neighbours": {"4": 18}, "shortest_mean_longest_bond_Å": [1.945, 2.028, 2.216], "least_and_most_Bader_charge": [1.09, 1.13]}, "Ti": {"ions_by_number_of_neighbours": {"4": 18}, "shortest_mean_longest_bond_Å": [1.813, 1.927, 2.011], "least_and_most_Bader_charge": [2.02, 2.06]}}, "within_2.9_Å_of_the_walls": {"Al": {"ions_by_number_of_neighbours": {"4": 32}, "shortest_mean_longest_bond_Å": [1.799, 1.891, 1.989], "least_and_most_Bader_charge": [2.5, 2.51]}, "N": {"least_and_most_Bader_charge": [-2.5, -1.56]}, "Zn": {"ions_by_number_of_neighbours": {"3": 1, "4": 7}, "shortest_mean_longest_bond_Å": [1.951, 2.021, 2.203], "least_and_most_Bader_charge": [1.08, 1.13]}, "Ti": {"ions_by_number_of_neighbours": {"4": 7, "5": 1}, "shortest_mean_longest_bond_Å": [1.814, 1.938, 2.347], "least_and_most_Bader_charge": [2.03, 2.06]}}}}, "gap_on_the_k-mesh,_which_misses_Γ,_in_a_single_domain_and_with_the_walls_eV": {"r²SCAN+rVV10": [1.63, 1.75], "HSE06": [2.57, 2.7]}, "structure_in_r²SCAN+rVV10": {"about": "The atoms within 2.9 Å of the plane where the domains were joined, in Å.", "cell": [[10.019, 0.0, 0.0], [0.0, 9.502, 0.0], [0.002, 1.552, 24.759]], "atoms": ["Al -0.336 6.278 -1.831", "N 2.833 6.420 -1.809", "Al -0.272 -0.033 -1.849", "N 2.613 -0.074 -1.864", "Al -0.349 3.208 -1.853", "N 2.806 3.106 -1.914", "Al 4.651 6.271 -1.816", "N 7.736 6.302 -1.862", "Zn 4.617 0.011 -1.778", "N 7.797 0.035 -1.812", "Al 4.677 3.158 -1.832", "N 7.758 3.140 -1.869", "Al 2.118 7.857 -0.982", "N 0.149 7.879 -0.910", "Ti 2.173 1.580 -0.984", "N 0.248 1.587 -1.078", "Zn 2.199 4.762 -0.959", "N 0.018 4.742 -0.884", "Ti 7.233 7.892 -0.938", "N 5.356 7.812 -0.912", "Al 7.175 1.626 -0.937", "N 5.294 1.644 -0.930", "Al 7.218 4.694 -0.979", "N 5.302 4.728 -0.985", "Al 0.320 7.898 0.971", "N 2.251 7.880 0.936", "Zn 0.283 1.596 0.976", "N 2.391 1.499 0.907", "Al 0.366 4.692 0.948", "N 2.201 4.810 1.020", "Al 5.314 7.890 0.977", "N 7.278 7.930 1.022", "Al 5.350 1.607 0.941", "N 7.312 1.557 0.952", "Al 5.286 4.698 0.907", "N 7.275 4.712 0.926", "Ti 2.818 9.490 1.854", "N -0.259 9.382 1.910", "Zn 2.897 3.208 1.898", "N -0.283 3.237 1.906", "Al 2.840 6.291 1.816", "N -0.287 6.325 1.861", "Al 7.917 9.550 1.836", "N 4.802 9.481 1.839", "Al 7.872 3.125 1.860", "N 4.869 3.151 1.746", "Ti 7.839 6.263 1.829", "N 4.777 6.315 1.806"]}, "run_times": ["r²SCAN+rVV10 relaxation of the unit cell, with starts or steps proposed by the learned potential PET-MAD, and its Berry phases (4 atoms): 26 s on 8 vCPUs (AMD EPYC).", "r²SCAN+rVV10 relaxations and elastic bands of a clean wall in the DFT code, with starts or steps proposed by the learned potential PET-MAD (36 atoms): 259 s on 8 vCPUs (AMD EPYC).", "r²SCAN+rVV10 single points, with a search for lower electronic states (36 atoms): 39 s on 8 vCPUs (AMD EPYC).", "r²SCAN+rVV10 relaxations of the alloy's two single domains, in the DFT code, with starts or steps proposed by the learned potential PET-MAD (216 atoms): 377 s on 16 vCPUs (AMD EPYC).", "r²SCAN+rVV10 relaxations of the alloy with the wall at one place, in the DFT code, with starts or steps proposed by the learned potential PET-MAD, 5 runs (216 atoms): 222 to 760 s each on 16 vCPUs (AMD EPYC, Intel Xeon).", "r²SCAN+rVV10 elastic bands of one step of the wall, in the DFT code, with starts or steps proposed by the learned potential PET-MAD, 3 runs (216 atoms): 1,276 to 2,248 s each on 16 vCPUs (AMD EPYC, Intel Xeon).", "r²SCAN+rVV10 single points, with a search for lower electronic states (216 atoms): 1,368 s on 16 vCPUs (AMD EPYC).", "r²SCAN relaxation of the unit cell, with starts or steps proposed by the learned potential PET-MAD, and its Berry phases (4 atoms): 22 s on 8 vCPUs (AMD EPYC).", "r²SCAN single points, with a search for lower electronic states (216 atoms): 3,769 s on 16 vCPUs (Intel Xeon).", "PBEsol relaxation of the unit cell, with starts or steps proposed by the learned potential PET-MAD, and its Berry phases (4 atoms): 20 s on 8 vCPUs (AMD EPYC).", "PBEsol single points, with a search for lower electronic states (216 atoms): 1,026 s on 16 vCPUs (Intel Xeon).", "LDA relaxation of the unit cell, with starts or steps proposed by the learned potential PET-MAD, and its Berry phases (4 atoms): 17 s on 8 vCPUs (AMD EPYC).", "LDA single points, with a search for lower electronic states (216 atoms): 407 s on 16 vCPUs (Intel Xeon).", "HSE06 relaxation of the unit cell, with starts or steps proposed by the learned potential PET-MAD (4 atoms): 19 s on 8 vCPUs (AMD EPYC).", "HSE06 single points, with a search for lower electronic states (216 atoms): 24,317 s on 16 vCPUs (Intel Xeon Platinum 8259CL)."]}